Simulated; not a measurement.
{"formula": "V2CAs", "space_group": "P6_3/mmc", "property": "relaxed structure and ground state", "method": {"name": "vdW-DF3-opt2", "program": "VASP 6.6.1", "in_general": "The crystal is relaxed with density functional theory in VASP, a plane-wave PAW code, using vdW-DF3-opt2, a nonlocal van der Waals functional, with spin. DFT starts from a learned potential's guess (PET-MAD or PET-OMat) where that lies near the starting structure, and from the starting structure too where the guess goes far. A few collinear magnetic orders are tried wherever a moment survives, and the relaxation keeps the starting symmetry unless such an order lowers it. All this is at 0 K, for perfectly ordered crystals, without zero-point energy, spin–orbit coupling or a Hubbard U. VASP gives the energies, forces and stresses, and our own optimiser moves the atoms and the cell, with the stress corrected for the finite cutoff."}, "values": {"volume_Å3_per_atom": 11.73, "density_g_per_cm3": 6.68, "formation_energy_eV_per_atom": -0.6, "band_gap_eV": 0.0, "magnetic_order": "none"}, "structure": {"cell": {"a": 3.095, "c": 11.316}, "sites": [["V", "4f", "1/3", "2/3", 0.5914], ["C", "2a", 0, 0, 0], ["As", "2c", "1/3", "2/3", 0.25]], "relaxed_in": "vdW-DF3-opt2", "starting_structure": "a calculated one from the Materials Project", "before_relaxation": {"space_group": "P6_3/mmc", "cell": {"a": 3.114, "c": 11.252}, "sites": [["V", "4f", "1/3", "2/3", 0.5919], ["C", "2a", 0, 0, 0], ["As", "2c", "1/3", "2/3", 0.25]]}}, "notes_on_the_results": {"notes": ["Relaxed V₂CAs: space group P6_3/mmc, 8 atoms in the primitive cell, 11.73 Å³ per atom, 6.68 g/cm³", "Neighbours: V has 3 C at 2.06 Å, 3 As at 2.53 Å and 9 V (3 at 2.73 and 6 at 3.09 Å) [VC₃As₃ octahedron, angles 75 to 97°]. C has 6 V at 2.06 Å. As has 6 V at 2.53 Å.", "Formation energy: −0.600 eV per atom, from bcc V (space group Im-3m), graphite (space group P6_3/mmc) and grey As (space group R-3m).", "Magnetism: no moments. No lower state came from starting with parallel or opposed spins.", "Band gap (vdW-DF3-opt2): none, so it is a metal. The density of states at the Fermi level, averaged over about 0.1 eV, is 0.68 per eV per atom."]}, "run_times": {"this_calculation": ["VASP, vdW-DF3-opt2 single point, 9 runs (8 atoms): from 37 s (300 k-points, light settings) to 91 s (676 k-points) on 16 vCPUs, summing to 8.6 min.", "VASP, vdW-DF3-opt2 single point, 2 runs (16 atoms, 150 k-points, spin-polarised, light settings): 3.7 to 4.6 min each on 32 vCPUs (AMD EPYC).", "The learned potential PET-OMat, finite-difference Hessian to precondition DFT's relaxation (8 atoms): 9 s on 4 vCPUs (Intel Xeon).", "VASP, vdW-DF3-opt2 relaxation (8 atoms, 300 k-points, 4 steps): 2.4 min on 16 vCPUs (Intel Xeon).", "VASP, vdW-DF3-opt2 single point with band energies (8 atoms, 676 k-points, bands at 123 k-points): 2.1 min on 16 vCPUs (Intel Xeon).", "Together these used 7.9 vCPU-hours."]}}